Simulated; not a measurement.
{"formula": "Ba3O2S", "space_group": "P-3m1", "property": "surface energy and band edges", "of": {"face": "(1 0 -1 1)", "termination": "half a plane of S, with Ba at 0.45 Å beneath it as cut"}, "method": {"name": "r²SCAN on a slab, with HSE06 for the band edges that are marked so", "program": "dft", "known_error": "In our tests on ten faces, ionisation energies were on average 0.4 eV off in HSE06 and 0.8 in r²SCAN, and up to 1.1 and 1.7 too low (MgO), and seven faces' affinities 0.3 and 0.4 eV off on average, and up to 0.9 and 1.2; the surface energy is untested."}, "notes": ["The band edges are the crystal's own, and leave out the face's states in the gap.", "The cut leaves half of one plane on each side, and a face that ends in a whole plane can have very different values.", "The cut breaks 9.1 Ba–O (2.82 Å) and 6.8 Ba–S (3.11 Å) bonds per nm², for the two new faces together.", "The slab is bare and stoichiometric. A learned potential (PET-OMat) chose its cut and starting positions, from which r²SCAN relaxed it, with its middle held. A reconstruction may have been missed.", "The remaining notes are on the crystal's structure and ground state.", "The gap in r²SCAN is typically 20 to 30% too narrow, by our tests."], "structure": {"cell": {"a": 4.107, "c": 10.147}, "sites": [["Ba", "1a", 0, 0, 0], ["Ba", "2d", "1/3", "2/3", 0.3024], ["O", "2d", "1/3", "2/3", 0.8487], ["S", "1b", 0, 0, 0.5]], "relaxed_in": "r²SCAN", "starting_structure": "a calculated one from the Open Quantum Materials Database", "slab": {"atoms": 84, "thickness_A": 23.5, "surface_cell": {"a": 8.21, "b": 10.95, "gamma": 79.2}}}, "values": {"surface_energy_J_per_m2": 0.47, "ionisation_energy_eV": 4.36, "electron_affinity_eV": 2.05, "ionisation_energy_hse06_eV": 4.74, "electron_affinity_hse06_eV": 1.78, "gap_at_face_eV": 2.04, "filled_surface_states_above_valence_top_eV": 0.27, "tensile_surface_stress_averaged_over_directions_N_per_m": 1.0, "outer_atoms_move_out_from_slab_middle_A": {"S": 0.47}}, "ground_state": {"method": "r²SCAN", "program": "dft", "energy_above_hull_meV_per_atom": 76, "magnetic_order": "none"}, "notes_on_the_results": {"notes": ["Another cut of this face gives 0.44 J/m²."]}, "run_times": {"this_property": ["The learned potential PET-OMat, first guess at the structure, which DFT may not use (6 atoms): 9 s on 4 vCPUs (AMD EPYC).", "The learned potential PET-OMat, screening and relaxations of candidate slabs, 3 runs (at most 128 atoms): from 57 s (1 face) to 3.5 min (13 faces) on 16 vCPUs (AMD EPYC), summing to 5.9 min.", "r²SCAN relaxation in a fixed cell, 10 runs (cell with vacuum): from 14 s (24 atoms, 8 k-points, 7 steps) to 1.7 min (84 atoms, 4 k-points, 8 steps) on 16 vCPUs, summing to 6.9 min.", "r²SCAN single point, 7 runs: from 6 s (6 atoms, 90 k-points) to 28 s (30 atoms, 10 k-points, cell with vacuum) on 4 vCPUs, summing to 1.7 min.", "r²SCAN single point, 10 runs (cell with vacuum): from 12 s (60 atoms, 4 k-points) to 1.7 min (84 atoms, 6 k-points) on 16 vCPUs, summing to 5.7 min.", "r²SCAN single point with band energies, 5 runs (cell with vacuum): from 36 s (36 atoms, 10 k-points, bands at 21 k-points) to 4.2 min (84 atoms, 6 k-points, bands at 17 k-points) on 16 vCPUs (Intel Xeon), summing to 11 min.", "r²SCAN single point with band energies, 2 runs (6 atoms, bands at 1 k-point): 5 s (72 k-points) and 5 s (50 k-points) on 4 vCPUs (AMD EPYC).", "HSE06 single point, 4 runs: from 9 s (6 atoms, 72 k-points) to 3.4 min (60 atoms, 4 k-points, cell with vacuum) on 16 vCPUs, summing to 5.6 min.", "Together these used 9.5 vCPU-hours.", "These runs were for 5 cuts of its faces together."]}}